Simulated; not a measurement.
{"formula": "BaMoO4", "space_group": "I4_1/a", "property": "the band gap in LAK, TASK, mTASK or HLE17, semilocal stand-ins for a hybrid", "method": {"name": "a meta-GGA made for gaps, starting from the crystal as relaxed in r²SCAN", "program": "VASP 6.6.1", "settings": {"functional": "LAK"}, "run_in": "LAK", "in_general": "Each meta-GGA is self-consistent on the ground state's structure and magnetic order, without spin–orbit coupling. In our tests against measured gaps, mean errors for s–p semiconductors and wide-gap insulators were: TASK +0.1 and −0.5 eV, mTASK +0.4 and +0.5, LAK −0.2 and −2.4, HLE17 −0.3 and −1.7, and r²SCAN −0.6 and −2.5. All were low for oxides with empty d shells, and TASK averaged −0.7 in oxides and fluorides. VASP gives the levels, and our own scripts find the band edges. Any check in GPAW calls Libxc through a wrapper of our own for LAK and HLE17, and makes some of its PAW files afresh."}, "values": {"band_gap_in_LAK_in_eV": 4.56, "excess_of_the_least_direct_gap_over_the_band_gap_in_LAK_in_eV": 0}, "structure": {"origin_choice": 2, "cell": {"a": 5.615, "c": 12.761}, "sites": [["Ba", "4a", 0, 0.25, 0.125], ["Mo", "4b", 0, 0.25, 0.625], ["O", "16f", 0.1209, 0.0177, 0.7025]], "relaxed_in": "r²SCAN", "starting_structure": "a measured one from the Crystallography Open Database"}, "notes_on_the_results": {"notes": ["Band gap in LAK, by VASP, on the structure that r²SCAN gave: 4.56 eV, direct, at Γ.", "Band gap in r²SCAN itself, by our DFT code in the ground state: 4.51 eV, direct, at Γ."]}, "run_times": {"this_calculation": ["VASP, LAK ground state and band-edge search (12 atoms, 4×4×4 k-mesh): 2.2 min on 16 vCPUs (AMD EPYC)."]}}